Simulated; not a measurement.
{"formula": "Ni3Cu4Zn", "space_group": "C2/m", "property": "relaxed structure and formation energy", "method": {"name": "r²SCAN", "program": "dft", "known_error": "On magnetic metals in our tests, it missed measured formation enthalpies by 0.08 eV per atom and volumes by 2% on average. Its competing phases and elements may have used any of our builds. Put on one zero, their energies agreed within 0.13 meV per atom in nine of ten, but about one magnetic run in fifty ended in another state."}, "notes": ["A learned potential took the relaxation's first steps, and DFT finished it. No distortion of lower symmetry was looked for, except any that an order of spins or orbitals brings, so the crystal may be unstable against one.", "The hull is built from a list of measured and predicted phases of these elements, in the same method. Most of those were relaxed by a learned potential and then loosely by DFT, which in a few left the potential's cell as it was.", "In our tests the cohesive energies of 22 transition metals missed by 0.4 eV per atom on average, and a compound carries its elements' errors in proportion.", "The states at the Fermi level are averaged over about 0.1 eV.", "A label such as Ni1 counts that element's sites, in the structure's order.", "The formation energy is relative to ferromagnetic fcc Ni, fcc Cu and hcp Zn.", "Our list of phases has no other structure of this formula, so none was compared."], "caution": "Some of these results are doubtful; see the notes after them.", "structure": {"cell": {"a": 16.433, "b": 2.524, "c": 4.33, "beta": 94.83}, "sites": [["Ni", "2a", 0, 0, 0], ["Ni", "4i", 0.377, 0, 0.125], ["Cu", "4i", 0.1266, 0, 0.3716], ["Cu", "4i", 0.2484, 0, 0.7528], ["Zn", "2d", 0, 0.5, 0.5]], "relaxed_in": "r²SCAN", "before_relaxation": {"source": "a calculated one from the Alexandria database", "space_group": "C2/m", "cell": {"a": 16.67, "b": 2.558, "c": 4.391, "beta": 94.97}, "sites": [["Ni", "2a", 0, 0, 0], ["Ni", "4i", 0.3768, 0, 0.1265], ["Cu", "4i", 0.1268, 0, 0.3699], ["Cu", "4i", 0.2482, 0, 0.7528], ["Zn", "2d", 0, 0.5, 0.5]]}}, "values": {"formation_energy_eV_per_atom": -0.024, "energy_above_hull_meV_per_atom": 39, "cohesive_energy_eV_per_atom": 3.9, "band_gap_eV": 0.0, "states_at_fermi_level_per_eV_per_atom": 0.55, "unenhanced_sommerfeld_coefficient_mJ_per_K2_per_mol_of_atoms": 1.3, "density_g_per_cm3": 9.2, "volume_Å3_per_atom": 11.18, "magnetic_order": "antiferromagnetic", "kind_of_order_is_decided_in_this_method": false, "net_moment_μB_per_formula_unit": 0.0, "dimensions_of_bonding": 3, "is_polar": false, "nearest_neighbours_Å": {"Cu–Cu": 2.48, "Ni–Ni": 2.48, "Ni–Zn": 2.48}, "neighbours": {"Ni1": "6 Ni (4 at 2.48 and 2 at 2.52 Å), 4 Zn at 2.51 Å and 2 Cu at 2.52 Å [cuboctahedron]", "Ni2": "4 Ni (2 at 2.48 and 2 at 2.52 Å), 1 Zn at 2.48 Å and 7 Cu at 2.49 to 2.55 Å [cuboctahedron]", "Cu1": "5 Cu (1 at 2.48, 2 at 2.51 and 2 at 2.52 Å), 5 Ni (2 at 2.49 and 3 at 2.52 Å) and 2 Zn at 2.54 Å [cuboctahedron]", "Cu2": "9 Cu at 2.48 to 2.53 Å and 3 Ni (2 at 2.51 and 1 at 2.55 Å) [cuboctahedron]", "Zn": "6 Ni (2 at 2.48 and 4 at 2.51 Å), 2 Zn at 2.52 Å and 4 Cu at 2.54 Å [cuboctahedron]"}, "lowest_mixture_of_other_formulas": [{"formula": "Cu", "share_of_atoms": 0.5}, {"formula": "NiZn", "space_group": "P4/mmm", "share_of_atoms": 0.25, "formation_energy_eV_per_atom": -0.254, "structure_is_from": "the Materials Project"}, {"formula": "Ni", "share_of_atoms": 0.25}], "energy_above_that_mixture_meV_per_atom": 39}, "notes_on_the_results": {"notes": ["The relaxed crystal is itself among the listed phases, one from Alexandria.", "The magnetic order is undecided, since the lowest states are too close to rank with confidence. Only some starts reach its moments, and DFT often gives such a metal moments that the real one lacks, so this one's may not be real."]}, "run_times": {"relaxation_and_ground_state": ["The learned potential PET-OMat, first guess at the structure, which DFT may not use (8 atoms): 8 s on 4 vCPUs (Intel Xeon).", "r²SCAN single point, 21 runs: from 8 s (8 atoms, 360 k-points, light settings) to 4.7 min (16 atoms, 640 k-points, spin-polarised) on 4 vCPUs, summing to 21 min.", "r²SCAN single point, 3 runs (16 atoms, spin-polarised, light settings): from 3 s (196 k-points) to 4 s (192 k-points) on one H100 GPU, summing to 11 s.", "r²SCAN relaxation, 4 runs (spin-polarised): from 28 s (8 atoms, 1,120 k-points, 4 steps) to 39 s (16 atoms, 640 k-points, 4 steps) on 16 vCPUs (AMD EPYC), summing to 2.1 min.", "r²SCAN relaxation (8 atoms, 450 k-points, spin-polarised, 6 steps): 68 s on 4 vCPUs (AMD EPYC).", "r²SCAN single point with band energies, 2 runs (16 atoms, 640 k-points, spin-polarised): 67 s (bands at 181 k-points) and 73 s (bands at 182 k-points) on 16 vCPUs (AMD EPYC).", "Together these used 2.6 vCPU-hours and 11 s of an H100."]}}